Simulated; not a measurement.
{"formula": "BaZrN2", "space_group": "P4/nmm", "property": "point defect", "of": {"defect": "K on Ba's site"}, "method": {"name": "r²SCAN supercell at one k-point, searched from several starting structures in PBEsol, relaxed in VASP, given its energies by single points in our DFT code, corrected for its size, and set against HSE06's band edges", "program": "VASP 6.6.1 for the supercells' structures, with our DFT code for their energies, our DFT code for the band edges and the permittivity, and pydefect 0.10.1 for the correction", "known_error": "Twenty-four acceptors' levels were 0.26 eV from measured ones on average, and mostly too deep; formation energies were 0.5 eV off for Schottky and Frenkel pairs, nearly all in halides, and a like calculation of neutral oxygen vacancies was 0.8 eV off. All those tests but the oxygen vacancies' had VASP's energies for the supercells, and not our DFT code's. The cells weren't relaxed again in our DFT code, which would usually change the energies only slightly."}, "notes": ["Charges from +1 to −1 were calculated, in a supercell of 64 atoms whose images lie 11.8 Å apart. There, at one mean-value k-point, away from Γ, VASP relaxed eight defect structures with PBEsol, and then, with r²SCAN, the best at each charge that the defect held. A relaxation stops, often at its first step in the second functional, once it is predicted to gain under 4 meV more in the first or 8 meV in the second, and that gain is counted. One that runs out of steps may have up to 50 meV left. The size correction (after Kumagai and Oba) uses a static permittivity of 22 to 34 by axis.", "N₂ is taken as no richer than at 1000 K and 1 bar, and all else is at 0 K.", "Only the nearest neighbours are listed, so longer bonds may be left out.", "The remaining notes are on the crystal's structure and ground state.", "The gap in r²SCAN is typically 20 to 30% too narrow, by our tests."], "caution": "The crystal's structure or ground state is in some doubt; see the notes after the results.", "values": {"host_band_gap_eV": 2.07, "stable_charges": null, "transition_levels": [{"charges": "0/-1", "above_valence_band_eV": null, "below_conduction_band_eV": null}], "formation_energy_with_fermi_level_at_valence_band_top_eV": {"0": 2.14, "-1": 2.15}, "formation_energy_with_fermi_level_in_mid_gap_eV": 1.12, "growth_for_these_energies": {"favours_the_defect": "most", "chemical_potentials_from_elements_at_0_K_eV": {"K": 0.0, "Ba": -0.99}, "in_equilibrium_with": ["elemental K", "N₂ gas at 1000 K and 1 bar", "solid KZr₂N₃ from our own calculations"]}}, "structure": {"origin_choice": 2, "cell": {"a": 4.17, "c": 8.404}, "sites": [["Ba", "2c", 0.25, 0.25, 0.3481], ["Zr", "2c", 0.25, 0.25, 0.9124], ["N", "2a", 0.75, 0.25, 0], ["N", "2c", 0.25, 0.25, 0.6755]], "relaxed_in": "r²SCAN", "starting_structure": "a calculated one from the Materials Project"}, "ground_state": {"method": "r²SCAN", "program": "our DFT code", "energy_above_hull_meV_per_atom": 0, "magnetic_order": "none"}, "notes_on_the_results": {"notes": ["Aligned by the mean electrostatic potential, HSE06's valence-band top lies 0.48 eV below r²SCAN's, and its conduction-band bottom 0.15 eV above r²SCAN's, whose gap is 1.43 eV with the supercell's settings. Unless it is said below, a deep level stays put while those edges move, so its depth changes by that edge's shift.", "The formation energies and levels are from single points in our DFT code with r²SCAN, at the same k-point, on the structures that VASP relaxed: the perfect cell's and the defect's at charges of +1, 0 and −1. The elements' energies are our DFT code's too, as the chemical potentials are. The structures, the spins, the orbitals that decide which states count and the band masses are VASP's. So are r²SCAN's own gap and band edges above.", "At a charge of −1, it has 5 N at 2.90 to 3.05 Å, where Ba had 5 N at 2.75 to 2.96 Å.", "With two or more holes, this defect may have a lower structure than the search found, since the atoms around it can then bond or move in more ways than were tried. So the values that this is likeliest to change aren't given, and the others are for the structures that were found.", "The remaining notes are on the crystal's structure and ground state.", "Learned potentials relaxed some other structures of this formula and put them higher, and DFT didn't calculate them, so one may still be lower."]}, "run_times": {"this_property": ["Our DFT code, r²SCAN single point, 5 runs: from 3 s (8 atoms, 64 k-points) to 1.9 min (64 atoms, 1 k-point, spin-polarised) on 4 vCPUs (Intel Xeon), summing to 4.2 min.", "Our DFT code, HSE06 single point with band energies (8 atoms, 128 k-points, bands at 1 k-point): 24 s on 16 vCPUs (AMD EPYC).", "Our DFT code, r²SCAN single point with band energies (8 atoms, 128 k-points, bands at 4 k-points): 4 s on 4 vCPUs (Intel Xeon 6975P-C).", "Our DFT code, r²SCAN DFPT Γ-point phonons, permittivity and Born charges with their ground state (8 atoms, 144 k-points, further k-points of its own for the field's response): 68 s on 4 vCPUs (Intel Xeon 6975P-C).", "pydefect, finite-size charge corrections, 9 runs: 2 to 3 s each on 4 vCPUs, summing to 19 s.", "Its runs, timed or not, include those on the perfect crystal, and any on an element, but not those behind its hull of competing phases."]}}